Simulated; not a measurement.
{"formula": "La4InGe2", "space_group": "I-42d", "property": "optical response and colour of a metal", "method": {"name": "r²SCAN", "program": "dft", "known_error": "In our tests on 21 metals, its reflectance near 633 nm missed the measured one by 4 percentage points in the median, but by 19 to 28 in copper, TiN and AuAl₂, and in an earlier test by 38 in VN."}, "notes": ["The spectrum is that of independent particles, without local fields or spin–orbit coupling. The free electrons' damping isn't calculated, but taken as 0.1 eV. The transitions between bands are smeared by 0.1 eV, and their lifetimes, which would smooth peaks and dips, are left out.", "A reflectance is a flat surface's at normal incidence, and the colour is that of its mirror reflection in daylight. They and ε are means over polarisations. The film is free-standing and has that mean ε, and the sunlight is AM1.5G. The sphere is far smaller than the wavelength, and a value for a range is a mean over photon energy.", "r²SCAN misplaces the f levels of La, so the transitions from or to them are unreliable.", "The lowest plasmon is taken as the first energy at which ε₁ rises through zero with an ε₂ under 2, or under 5 if that zero is sharp. The strongest peak of energy loss can lie far higher. Over 8 eV ε₁ often grazes zero, so the plasmon can be many eV wide, and another zero could have counted. Its energy hasn't been tested against measurement."], "structure": {"cell": {"a": 9.505, "c": 9.551}, "sites": [["La", "16e", 0.0713, 0.1747, 0.314], ["In", "4a", 0, 0, 0], ["Ge", "8d", 0.3724, 0.25, 0.125]], "relaxed_in": "r²SCAN", "starting_structure": "a calculated one from the Alexandria database"}, "values": {"unscreened_plasma_energy_of_free_electrons_eV": 1.57, "least_unscreened_plasma_energy_over_polarisations_eV": 1.49, "polarisation_of_plasmon_and_onset": "none, as they are those of the mean ε", "lowest_plasmon_eV": 12.54, "interband_onset_eV": null, "reflectance_percent": {"450 nm": 45, "550 nm": 49, "633 nm": 48, "650 nm": 48}, "permittivity_at_633_nm": {"ε1": 2.8, "ε2": 16}, "interband_ε2": {"0.5 eV": 49, "0.75 eV": 35, "1 eV": 29, "1.25 eV": 23, "1.5 eV": 18, "2 eV": 17, "3 eV": 11, "5 eV": 8.3}, "colour_CIELAB": {"L*": 75, "a*": 0, "b*": 4, "C*": 4}, "sunlight_absorbed_by_an_opaque_piece_percent": 49, "daylight_through_a_10_nm_film_percent": 29, "width_of_hyperbolic_range_eV": 0.0, "absorption_of_a_small_sphere_in_water_um2_per_um3": {"400 to 700 nm": 18, "700 to 1350 nm": 6.3}, "mean_interband_ε2_from_800_to_2500_nm": 30}, "ground_state": {"method": "r²SCAN", "program": "dft", "energy_above_hull_meV_per_atom": 72, "magnetic_order": "none"}, "notes_on_the_results": {"notes": ["The free electrons' plasma energy is 1.57 eV (1.6 across c and 1.5 along c). The mean ε₁ first rises through zero at 0.32 eV, but with an ε₂ of 51 that is too damped to count as a plasmon. The lowest zero that is sharp, or has little loss, is the plasmon at 12.54 eV.", "The mean ε₂ of the transitions between bands is already over 1 at 0.3 eV, the lowest energy that is looked at, so no onset is given. A clear window, in which it stays under 1 just above the plasmon, is looked for only where the plasmon lies under 5 eV.", "At 633 nm, by axis, ε is 4.7 + 16i across c and −0.93 + 17i along c. Depending on the polarisation, it reflects 46% across c and 52% along c, a contrast of 6 points.", "The absorption of a small sphere of it in water has no strong, clear peak between 0.5 and 5 eV, but rises to 54 μm² per μm³ by 5 eV. The sphere's plasmon needs ε₁ near −3.5 and a small ε₂.", "From 1.81 eV to 2.55 eV, ε₁ is negative for one polarisation and positive for another, and that is the widest of several such stretches. But to count as hyperbolic it has to be larger in size than ε₂ in both, and no such range is 0.05 eV wide. Within that stretch it comes nearest at 2.12 eV, where ε is 2.9 + 17i across c and −2.7 + 15i along c."]}, "run_times": {"this_property": ["r²SCAN single point with independent-particle optics (14 atoms, 192 k-points, 48-point k-mesh for the optics, 298 bands, k·p interpolation between the k-points): 3.3 min on 4 vCPUs (Intel Xeon)."]}}